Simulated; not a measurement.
{"material": "amorphous Ge₄₀Si₁₃Se₄₇", "family": "selector and phase-change alloys", "design": {"base": "Se", "second": "Si", "second_percent": 13, "third": "Ge", "third_percent": 40, "fourth": null, "fourth_percent": 0}, "nominal_atomic_percent": {"Ge": 40.0, "Se": 47.0, "Si": 13.0}, "method": "One cell of this glass, which learned potentials quenched from the melt and DFT then relaxed. One cell's values scatter about the glass's. The melts were cooled under a load, which was chosen to bring six trial glasses near their measured densities. So fast a quench leaves more disorder than a real glass has, and the composition may really crystallise or unmix. VASP then calculated the cells in r²SCAN+rVV10 at one k-point, without spin. A cell counts as relaxed if no force is over 0.15 eV/Å. A learned potential proposes how the ions follow a strain or a field, and directions in which it slides are pinned. That can leave one cell's modulus a fifth too high. The moduli are Voigt's averages, an upper bound. Neighbours are counted within 0.4 Å of the sum of their covalent radii but not across four-membered rings, and their means are over the atoms. The mean bond length averages each kind of bond's median. The formation energy is from the elements' crystals and molecules, whose runs had their own cutoff and k-meshes, with no correction. The electrons' responses are plain r²SCAN's. The spectrum is of independent electrons on a finer mesh, with the empty bands raised by HSE06's shift. Tauc's line is fitted where α is 100,000 to 400,000 per cm. The index is at 1550 nm, from that spectrum alone. The index leaves out the defects' absorption, below the Tauc gap or under 0.25 eV in r²SCAN. A nearly gapless cell's index can be a fifth from the others'.", "check_against_measurements": {"summary": "Against measurements on chalcogenide films and glasses, this method's mean error, and its root-mean-square error in a change, were: density 3% low and 4% (32 cases, and 1 with no value); Young's modulus 14% low and 20% (32 cases); index 7% high and 11% (18 cases); dielectric constant κ 4% high and 24% (8 cases, and 2 with no value); Tauc gap 22% low and 29% (27 cases). Over amorphous materials of all sorts, they were 1% high and 2% for 50 bond lengths, and 1% high and 13% for 53 coordination numbers. Between like materials the Tauc gap did no better than predicting no change. There were too few cases to judge dielectric constant κ. No formation energy or thermal conductivity was compared.", "properties": {"density": {"bar": "met", "least_change_taken_as_resolved": "10%"}, "Young's modulus": {"bar": "missed, with an error in a change of 20%, against a bar of 13% and 44% for predicting no change", "least_change_taken_as_resolved": "22%"}, "refractive index": {"bar": "missed, with an error in a change of 11%, against a bar of 3.5% and 22% for predicting no change", "least_change_taken_as_resolved": "13%"}, "mean bond length": {"bar": "missed, with an error in a change of 2.7% among films, against a bar of 2% and 22% for predicting no change", "least_change_taken_as_resolved": "4%"}, "mean coordination number": {"bar": "missed, with an error in a change of 13% (15% among films), against a bar of 10% and 69% for predicting no change", "least_change_taken_as_resolved": "17%"}}, "failed": {"Tauc gap, between like materials": "an error in a change of 29%, against a bar of 9% and 24% for predicting no change"}}, "atoms_in_the_cell": {"Ge": 40, "Se": 47, "Si": 13}, "density_g_per_cm3": 4.433, "youngs_modulus_gpa": 37.513, "mean_coordination": 3.08, "mean_bond_length_angstrom": 2.438, "formation_energy_ev_per_atom": -0.158, "static_dielectric_constant": 15.103, "refractive_index": 3.233, "tauc_gap_ev": 1.141, "bulk_modulus_gpa": 25.699, "shear_modulus_gpa": 14.925, "electronic_dielectric_constant": 9.558, "hse06_gap_between_levels_at_gamma_ev": 1.081, "failures": [], "structure_from_the_learned_potential": {"cubic_cell_side_angstrom": 13.766, "positions_angstrom": {"Ge": [[12.416, 12.658, 12.685], [7.659, 11.916, 6.556], [4.179, 13.361, 10.844], [13.605, 12.822, 5.591], [9.639, 13.275, 5.414], [8.517, 5.744, 9.309], [0.817, 1.255, 5.202], [2.53, 0.872, 7.126], [2.718, 12.803, 8.881], [10.029, 9.161, 9.128], [11.967, 9.424, 5.18], [3.729, 10.702, 8.086], [13.595, 10.364, 10.916], [11.394, 4.754, 5.251], [11.891, 9.925, 7.656], [5.906, 10.779, 9.364], [13.762, 8.835, 8.987], [11.181, 9.835, 11.231], [3.936, 3.768, 9.034], [7.368, 3.866, 8.005], [2.47, 8.633, 8.682], [0.52, 12.516, 9.896], [5.498, 12.776, 5.629], [0.934, 7.258, 3.885], [2.585, 3.973, 12.829], [0.78, 4.463, 7.186], [6.615, 3.713, 0.34], [5.688, 2.134, 8.561], [8.707, 0.024, 1.964], [9.559, 3.743, 1.538], [12.842, 12.249, 7.897], [4.163, 3.69, 1.058], [1.227, 2.683, 3.026], [6.318, 0.899, 10.622], [11.789, 1.112, 0.161], [10.631, 9.056, 13.608], [4.855, 3.053, 4.513], [4.853, 1.267, 6.384], [1.411, 1.641, 12.647], [4.264, 4.845, 11.217]], "Se": [[3.179, 7.304, 6.814], [0.316, 1.036, 1.079], [3.838, 5.56, 2.549], [6.002, 3.155, 11.767], [3.509, 1.825, 2.552], [4.374, 9.435, 4.373], [3.914, 8.771, 0.731], [13.17, 6.433, 5.711], [12.939, 8.067, 2.145], [12.991, 2.742, 6.244], [10.263, 6.923, 8.21], [8.376, 11.787, 3.231], [9.376, 1.74, 10.587], [10.941, 11.36, 0.871], [10.778, 13.572, 7.909], [11.934, 4.449, 2.789], [6.324, 6.158, 13.53], [7.985, 4.221, 3.472], [9.086, 2.638, 6.798], [6.898, 1.204, 2.932], [13.473, 0.759, 10.952], [11.903, 3.418, 13.028], [13.278, 6.873, 10.297], [9.947, 7.24, 4.343], [7.43, 12.569, 8.875], [8.066, 13.602, 13.474], [2.742, 4.267, 5.457], [1.738, 11.366, 2.487], [11.665, 11.925, 4.471], [6.242, 5.242, 6.34], [7.485, 9.463, 6.488], [0.72, 9.34, 5.485], [9.597, 6.424, 0.989], [1.154, 5.821, 13.454], [6.722, 7.267, 9.662], [5.035, 11.179, 11.517], [10.372, 12.195, 11.174], [3.009, 13.672, 12.907], [10.725, 1.179, 2.406], [9.332, 5.38, 11.537], [8.224, 9.712, 13.035], [6.738, 7.904, 3.046], [0.844, 9.392, 12.835], [1.905, 2.539, 8.8], [5.19, 12.009, 1.533], [11.863, 3.659, 9.196], [3.222, 7.581, 10.7]], "Si": [[9.244, 11.675, 13.143], [1.557, 11.353, 4.77], [11.307, 6.64, 2.566], [3.723, 11.178, 5.731], [1.178, 7.382, 11.783], [7.592, 9.175, 8.763], [10.407, 2.014, 8.559], [5.226, 7.032, 1.525], [8.351, 6.356, 2.953], [10.622, 3.569, 11.145], [4.058, 5.223, 7.131], [6.25, 12.805, 3.375], [3.827, 10.373, 2.375]]}}, "structure_relaxed_by_dft": {"cubic_cell_side_angstrom": 13.777, "positions_angstrom": {"Ge": [[12.45, 12.665, 12.661], [7.688, 11.888, 6.551], [4.19, 13.466, 10.863], [13.646, 12.839, 5.623], [9.593, 13.287, 5.386], [8.531, 5.74, 9.303], [0.893, 1.254, 5.227], [2.59, 0.863, 7.154], [2.723, 12.846, 8.911], [10.026, 9.191, 9.097], [11.963, 9.454, 5.088], [3.683, 10.707, 8.117], [13.593, 10.386, 10.884], [11.425, 4.715, 5.328], [11.887, 9.922, 7.577], [5.883, 10.776, 9.364], [13.773, 8.868, 8.947], [11.185, 9.825, 11.222], [3.984, 3.812, 9.063], [7.395, 3.841, 8.034], [2.46, 8.613, 8.649], [0.501, 12.558, 9.871], [5.521, 12.803, 5.621], [0.911, 7.225, 3.88], [2.577, 3.98, 12.763], [0.792, 4.486, 7.272], [6.585, 3.728, 0.396], [5.702, 2.115, 8.596], [8.744, 0.029, 1.997], [9.575, 3.736, 1.564], [12.818, 12.254, 7.899], [4.102, 3.66, 1.052], [1.233, 2.646, 3.03], [6.378, 0.947, 10.705], [11.759, 1.098, 0.133], [10.601, 8.998, 13.532], [4.87, 3.114, 4.531], [4.894, 1.302, 6.375], [1.338, 1.652, 12.647], [4.331, 4.918, 11.25]], "Se": [[3.377, 7.376, 6.785], [0.268, 0.985, 1.054], [3.778, 5.551, 2.548], [6.162, 3.251, 11.754], [3.504, 1.795, 2.587], [4.397, 9.505, 4.39], [3.841, 8.733, 0.806], [13.154, 6.467, 5.754], [12.933, 8.015, 2.141], [13.063, 2.727, 6.29], [10.258, 6.939, 8.191], [8.394, 11.769, 3.207], [9.404, 1.771, 10.595], [10.98, 11.301, 0.838], [10.762, 13.582, 7.882], [11.9, 4.407, 2.826], [6.335, 6.181, 13.609], [8.009, 4.164, 3.531], [9.083, 2.587, 6.794], [6.881, 1.178, 2.902], [13.42, 0.791, 10.917], [11.91, 3.439, 13.058], [13.25, 6.925, 10.296], [9.953, 7.178, 4.452], [7.412, 12.57, 8.849], [8.15, 13.652, 13.503], [2.711, 4.271, 5.486], [1.755, 11.451, 2.485], [11.696, 11.978, 4.47], [6.266, 5.192, 6.314], [7.465, 9.435, 6.475], [0.738, 9.333, 5.445], [9.562, 6.418, 1.063], [1.173, 5.838, 13.445], [6.731, 7.264, 9.675], [5.021, 11.252, 11.507], [10.41, 12.207, 11.153], [2.907, 13.652, 12.897], [10.775, 1.154, 2.441], [9.365, 5.422, 11.543], [8.201, 9.768, 13.005], [6.725, 7.859, 3.141], [0.82, 9.429, 12.834], [1.937, 2.531, 8.831], [5.239, 11.957, 1.482], [11.859, 3.707, 9.17], [3.183, 7.589, 10.697]], "Si": [[9.295, 11.693, 13.138], [1.575, 11.357, 4.762], [11.284, 6.619, 2.621], [3.721, 11.228, 5.769], [1.153, 7.404, 11.777], [7.589, 9.175, 8.757], [10.427, 2.019, 8.555], [5.213, 7.024, 1.594], [8.347, 6.309, 3.054], [10.648, 3.604, 11.153], [4.086, 5.239, 7.122], [6.245, 12.785, 3.339], [3.825, 10.402, 2.383]]}}, "run_times": ["melt and quench on a learned NEP in LAMMPS, and an anneal on PET-MAD-S 1.6, 6 runs (100 atoms): 1,216 to 1,258 s each on 4 vCPUs (AMD EPYC).", "r²SCAN+rVV10 relaxation in VASP, 6 runs (100 atoms): 471 to 1,931 s each on 16 vCPUs (AMD EPYC).", "r²SCAN response to a field in VASP, 4 runs (100 atoms): 1,282 to 2,447 s each on 16 vCPUs (AMD EPYC, Intel Xeon).", "r²SCAN+rVV10 force constants in VASP, 4 runs (100 atoms): 365 to 734 s each on 16 vCPUs (AMD EPYC, Intel Xeon).", "r²SCAN+rVV10 elastic constants in VASP, 6 runs (100 atoms): 703 to 1,319 s each on 16 vCPUs (AMD EPYC, Intel Xeon).", "HSE06 levels in VASP, 4 runs (100 atoms): 161 to 201 s each on 16 vCPUs (AMD EPYC).", "r²SCAN optical spectrum in VASP, 4 runs (100 atoms): 508 to 780 s each on 16 vCPUs (AMD EPYC)."]}